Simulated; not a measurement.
{"formula": "CsCaCuH4", "space_group": "P2_1/m", "property": "electric field gradients and quadrupole couplings", "method": {"name": "r²SCAN", "program": "dft", "known_error": "In our tests on 74 crystals, 83 quadrupole couplings of various elements lay typically 10% from the measured ones, and within 25% four times in five, though small ones can be far off."}, "notes": ["The gradients are for atoms at rest. Vzz is the tensor's principal value of largest size. A coupling is the size of eQVzz/h, for the isotope's tabulated quadrupole moment Q (Stone, IAEA, INDC(NDS)-0833, 2021). A site's number counts its element's sites in the structure's order.", "Our tests had no ²H.", "The remaining notes are on the crystal's structure and ground state.", "The gap in r²SCAN is typically 20 to 30% too narrow, by our tests."], "caution": "Some of these results are doubtful; see the notes after them.", "structure": {"cell": {"a": 5.255, "b": 5.468, "c": 8.066, "beta": 98.73}, "sites": [["Cs", "2e", 0.2436, 0.25, 0.4047], ["Ca", "2e", 0.7178, 0.25, 0.9823], ["Cu", "2e", 0.1932, 0.25, 0.8323], ["H", "2e", 0.1871, 0.25, 0.0323], ["H", "2e", 0.9049, 0.25, 0.7314], ["H", "4f", 0.3673, 0.0154, 0.7985]], "relaxed_in": "r²SCAN", "starting_structure": "a guess, made by putting other elements into another crystal's structure, and relaxing or resizing it with learned potentials"}, "values": {"sites": {"Cs": {"Vzz_1e21_V_per_m2": -7.81, "asymmetry": 0.98, "isotope": "133Cs", "quadrupole_coupling_size_MHz": 0.648, "highest_NQR_line_MHz": 0.124}, "Ca": {"Vzz_1e21_V_per_m2": -1.46, "asymmetry": 0.21, "isotope": "43Ca", "quadrupole_coupling_size_MHz": 1.44, "highest_NQR_line_MHz": 0.306}, "Cu": {"Vzz_1e21_V_per_m2": -1.78, "asymmetry": 0.38, "Vzz_axis": "towards a neighbouring H", "isotope": "63Cu", "quadrupole_coupling_size_MHz": 9.47, "highest_NQR_line_MHz": 4.85}, "H1": {"Vzz_1e21_V_per_m2": 0.65, "asymmetry": 0.17, "isotope": "2H", "quadrupole_coupling_size_MHz": 0.045, "highest_NQR_line_MHz": 0.036}, "H2": {"Vzz_1e21_V_per_m2": 0.68, "asymmetry": 0.24, "isotope": "2H", "quadrupole_coupling_size_MHz": 0.047, "highest_NQR_line_MHz": 0.038}, "H3": {"Vzz_1e21_V_per_m2": 0.62, "asymmetry": 0.17, "isotope": "2H", "quadrupole_coupling_size_MHz": 0.043, "highest_NQR_line_MHz": 0.034}}}, "ground_state": {"method": "r²SCAN", "program": "dft", "energy_above_hull_meV_per_atom": 0, "magnetic_order": "none"}, "notes_on_the_results": {"notes": ["By Löwdin's projections, Cu's d orbitals hold 9.73 electrons, and dxy + dx²−y² − (dxz + dyz)/2 − dz² is +0.01, with z along the axis of Vzz. These counts move charge from anions to cations, so they compare only between sites with like neighbours, and to about 0.03 electron. A positive imbalance makes Vzz more positive, but uneven p orbitals, which aren't counted, often outweigh it.", "Where the asymmetry is near 1, Vzz's sign and axis say little."]}, "run_times": {"this_property": ["r²SCAN single point with electric field gradients (14 atoms, 168 k-points): 12 s on 4 vCPUs (Intel Xeon).", "r²SCAN single point (14 atoms, 168 k-points): 16 s on 4 vCPUs (Intel Xeon).", "Together these used 1.9 vCPU-minutes."]}}